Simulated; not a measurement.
{"material": "amorphous SiO₂/largely crystalline HfO₂ with an oxide layer of 75% Sr and 25% Sc", "family": "dipole layers between amorphous silica and largely crystalline hafnia", "design": {"dopant": "Sc", "codopant": "Sr", "share": 75}, "added_cations_1e14_per_cm2": {"Sc": 1.81, "Sr": 5.44}, "method": "Learned potentials made this structure. NEP89 quenched the two films, and PET-MAD relaxed them, and then, with every mass set to 25 u, melted the middle of the stack at 5000 K, held it at 3200 K for 4.5 ps, cooled it to 1400 K in 9 ps and then to 100 K, and relaxed it. r²SCAN at 500 eV (PAW, Γ point, dipole correction) then relaxed it for up to 12 steps, towards 0.12 eV/Å. Atoms tagged 0 stayed where the potentials put them, and those tagged 2 moved as one body. The undoped stacks' and crystalline oxides' values were calculated beforehand in the DFT code, with the same PAW files. A threshold shift is the vacuum step of a blank, which is the same stack with a layer of HfO₂, less this stack's.", "check_against_measurements": "This method missed its check: for six elements, differences between mean shifts were 0.32 V off, where 0.25 was allowed and predicting no change gives 0.44. That supports a large change's direction, and not its size. The other quantities are unchecked. Measured with Sc alone, in other stacks: −0.05 V for a whole film of its oxide, with fixed charge taken out (Adachi et al., ECS Transactions 11(4), 157, 2007). Measured with Sr alone, in other stacks: the most negative of five caps of unknown dose (Kirsch et al., Applied Physics Letters, 2008), whose shifts were 0.25 to 0.6 V in size (Sivasubramani et al., VLSI Symposium 2007).", "limits": "There is no silicon channel, gate metal or fixed charge, and the layer was put at the interface by hand. The potentials have no explicit long-range electrostatics. PET-MAD's energies favour large dipoles more than r²SCAN's do, so it probably exaggerates differences between layers. The slab's free faces can set its gap. The melt's height is fixed by an assumed volume for each oxide, which the added thickness mostly repeats.", "note": "This is one small glass. Its step scatters from glass to glass by 0.6 to 1.2 V, depending on the layer, so only the mean of many is a prediction. A state's shares are as the DFT code divides it among the atoms, and another division would give other shares.", "zero_of_the_shifts": "The blank only adds HfO₂ to HfO₂, which should shift nothing, yet its vacuum step lies 0.26 ± 0.05 V from that of the stack with no layer, for an unknown cause. So the zero of these shifts is unsure by about that much, and those from the blank were mostly more negative than the measured ones.", "threshold_shift_of_all_cells_V": {"mean": -0.955, "standard_error": 0.077, "cells": 127, "mean_from_the_stack_with_no_layer": -0.691}, "r2SCAN": {"vacuum_step_hafnia_less_silica_eV": -1.838, "slab_gap_eV": 3.134, "highest_filled_state_shares": {"O": 0.93, "Si": 0.01, "Hf": 0.03, "Sc": 0.01, "Sr": 0.01}, "lowest_empty_state_shares": {"O": 0.4, "Si": 0.0, "Hf": 0.6, "Sc": 0.0, "Sr": 0.0}, "threshold_shift_V": 0.455, "largest_force_left_eV_per_angstrom": 1.051, "dopants": {"Sc": {"effective_coordination_number": 4.66, "oxygen_bond_angstrom": 2.09, "share_of_its_oxygens_on_Si": 0.44, "share_of_its_oxygens_on_Hf": 0.67}, "Sr": {"effective_coordination_number": 4.69, "oxygen_bond_angstrom": 2.499, "share_of_its_oxygens_on_Si": 0.64, "share_of_its_oxygens_on_Hf": 0.46}}, "Si_O_Si_bridges": 42, "oxygens_on_one_Si": 12, "O_O_bonds": 0}, "structure_from_the_learned_potentials": {"cell_angstrom": [10.5, 10.5, 29.0], "elements": "O O O O O O O O Si O Si O O O Si O Si O O Si O Si O O Si Si Si O O O Si O O O Si O Si O O O Si O O O O O O O O Si Si Si Si O Si O O O O Si O O Si O Si O Si O O O Si Si Hf O O Hf Hf O O O O Hf O O O O O Hf O Hf O O O O Hf O O Hf O Hf O Hf O O O O O O Hf O O O O Hf Hf Hf O Hf O O Hf O O O Hf O Hf O O O Hf Hf O O Hf O Hf O O O Hf O Hf O O Sc O O O Sr Sr Sr O O Sr Sr Sc O O Sr O", "tags": "00101010110110110010100000011110010101010110100010100010111100111010101121212222121221211112112121121212221122221211212211212212212211211112121111111111111111111", "positions_angstrom": [[5.346, 7.885, 5.515], [6.791, 5.822, 5.916], [6.577, 10.147, 10.252], [0.037, 2.566, 6.731], [7.234, 5.814, 14.672], [3.437, 4.273, 8.15], [10.095, 6.468, 13.952], [1.665, 0.792, 5.763], [3.48, 9.567, 12.506], [7.823, 1.763, 10.602], [1.586, 2.216, 6.525], [7.418, 5.016, 10.012], [1.356, 9.967, 9.753], [2.336, 8.826, 7.262], [7.83, 0.47, 9.575], [1.839, 3.64, 9.95], [7.77, 0.373, 6.364], [4.191, 5.452, 5.892], [0.174, 3.584, 11.991], [1.474, 7.513, 7.738], [5.593, 1.585, 11.974], [8.383, 5.905, 6.185], [7.542, 0.557, 7.96], [5.347, 9.317, 7.712], [9.937, 8.491, 5.975], [5.214, 8.133, 8.826], [2.143, 9.734, 5.9], [5.16, 4.342, 16.369], [5.023, 8.98, 12.23], [3.853, 8.648, 9.566], [0.111, 0.327, 10.45], [5.153, 6.782, 7.911], [8.458, 3.424, 8.051], [4.917, 4.371, 13.509], [2.932, 2.97, 8.965], [3.259, 2.897, 12.133], [5.375, 6.476, 6.314], [7.856, 0.546, 13.07], [8.534, 5.994, 7.81], [3.37, 0.358, 11.504], [9.028, 3.075, 6.553], [0.048, 1.851, 9.827], [10.007, 4.614, 9.683], [8.937, 9.77, 6.065], [7.574, 8.533, 12.216], [9.098, 7.178, 5.439], [3.725, 9.862, 5.46], [1.899, 6.135, 6.958], [9.224, 10.177, 9.806], [8.52, 4.809, 8.921], [6.301, 8.913, 11.246], [2.922, 4.879, 6.719], [5.168, 9.394, 6.083], [10.449, 7.977, 7.43], [8.019, 9.464, 13.516], [0.84, 8.941, 5.196], [6.143, 7.722, 10.123], [2.822, 2.936, 14.67], [0.21, 0.336, 12.017], [3.354, 3.862, 13.45], [6.382, 10.398, 5.65], [2.355, 1.893, 7.912], [2.33, 8.73, 10.098], [4.115, 2.241, 9.797], [7.2, 1.814, 12.13], [8.192, 1.866, 5.856], [4.122, 1.781, 11.357], [2.261, 3.598, 5.928], [1.642, 7.392, 9.375], [8.988, 4.465, 5.701], [10.09, 7.752, 14.938], [0.292, 3.341, 10.411], [3.939, 2.451, 23.378], [9.52, 9.046, 14.091], [2.65, 4.204, 23.748], [5.387, 7.56, 18.348], [1.273, 4.203, 22.279], [0.151, 9.453, 21.982], [7.931, 5.946, 21.788], [7.925, 9.448, 21.787], [8.876, 0.43, 18.716], [3.936, 9.451, 23.379], [9.793, 5.649, 18.698], [5.404, 5.952, 21.981], [5.09, 7.701, 23.8], [7.192, 4.255, 20.004], [2.677, 9.451, 21.796], [5.771, 4.196, 18.192], [1.739, 6.121, 17.946], [0.594, 4.184, 18.088], [4.506, 3.126, 19.25], [7.895, 7.7, 23.74], [0.913, 7.874, 15.879], [6.95, 6.098, 17.991], [1.272, 7.704, 22.28], [9.116, 8.011, 19.172], [2.644, 0.701, 23.75], [2.369, 9.515, 19.663], [3.741, 8.07, 19.346], [3.941, 5.951, 23.376], [0.326, 4.571, 16.219], [6.524, 4.203, 22.274], [3.525, 0.429, 18.9], [10.336, 7.704, 23.804], [5.092, 4.202, 23.801], [2.647, 7.704, 23.752], [0.944, 9.425, 18.187], [9.808, 2.778, 18.804], [9.184, 9.451, 23.371], [2.681, 5.955, 21.795], [0.154, 2.453, 21.982], [5.4, 9.453, 21.984], [1.776, 4.26, 19.985], [9.186, 2.452, 23.372], [6.319, 3.616, 14.821], [0.237, 0.936, 18.034], [5.087, 0.702, 23.803], [2.887, 2.214, 19.625], [7.894, 0.704, 23.736], [10.334, 0.702, 23.8], [0.154, 7.515, 17.847], [6.796, 0.706, 20.205], [7.897, 4.204, 23.749], [6.688, 7.664, 20.157], [6.517, 0.703, 22.271], [7.928, 2.46, 21.788], [7.721, 9.48, 19.545], [0.156, 5.954, 21.987], [10.338, 4.201, 23.802], [1.303, 0.756, 20.182], [1.271, 0.703, 22.278], [9.186, 5.95, 23.374], [8.24, 3.384, 15.472], [1.765, 2.422, 17.944], [6.52, 7.703, 22.27], [4.526, 5.726, 18.945], [2.746, 6.13, 19.709], [4.988, 7.396, 16.441], [1.36, 7.633, 20.146], [2.679, 2.449, 21.797], [8.115, 6.152, 19.637], [5.401, 2.453, 21.983], [7.98, 2.278, 19.575], [9.08, 7.308, 16.25], [5.837, 1.789, 15.177], [6.907, 7.391, 15.787], [7.088, 9.132, 14.795], [2.505, 5.238, 13.374], [10.347, 0.992, 16.203], [6.644, 5.512, 12.04], [7.8, 0.929, 16.177], [0.871, 5.966, 11.881], [3.159, 9.901, 14.006], [6.664, 9.108, 17.921], [2.935, 6.034, 15.643], [0.584, 1.852, 13.726], [9.136, 5.068, 15.248], [6.968, 2.556, 17.963], [7.382, 3.216, 12.881], [3.737, 0.98, 15.723], [2.447, 8.472, 11.724]]}, "structure_after_r2SCAN": {"cell_angstrom": [10.5, 10.5, 29.0], "elements": "O O O O O O O O Si O Si O O O Si O Si O O Si O Si O O Si Si Si O O O Si O O O Si O Si O O O Si O O O O O O O O Si Si Si Si O Si O O O O Si O O Si O Si O Si O O O Si Si Hf O O Hf Hf O O O O Hf O O O O O Hf O Hf O O O O Hf O O Hf O Hf O Hf O O O O O O Hf O O O O Hf Hf Hf O Hf O O Hf O O O Hf O Hf O O O Hf Hf O O Hf O Hf O O O Hf O Hf O O Sc O O O Sr Sr Sr O O Sr Sr Sc O O Sr O", "tags": "00101010110110110010100000011110010101010110100010100010111100111010101121212222121221211112112121121212221122221211212211212212212211211112121111111111111111111", "positions_angstrom": [[5.346, 7.885, 5.515], [6.791, 5.822, 5.916], [6.624, 10.148, 10.191], [0.037, 2.566, 6.731], [7.881, 5.667, 14.136], [3.437, 4.273, 8.15], [10.506, 6.657, 13.528], [1.665, 0.792, 5.763], [3.633, 9.492, 12.499], [7.869, 1.793, 10.462], [1.586, 2.216, 6.525], [7.371, 4.99, 9.936], [1.433, 10.041, 9.729], [2.336, 8.826, 7.262], [7.885, 0.465, 9.529], [1.859, 3.683, 10.002], [7.77, 0.373, 6.364], [4.191, 5.452, 5.892], [0.2, 3.763, 12.128], [1.474, 7.513, 7.738], [5.685, 1.615, 11.904], [8.383, 5.905, 6.185], [7.542, 0.557, 7.96], [5.347, 9.317, 7.712], [9.937, 8.491, 5.975], [5.214, 8.133, 8.826], [2.143, 9.734, 5.9], [5.819, 4.915, 15.928], [5.143, 8.902, 12.156], [3.889, 8.677, 9.579], [0.165, 0.363, 10.441], [5.153, 6.782, 7.911], [8.458, 3.424, 8.051], [5.218, 4.273, 13.366], [2.932, 2.97, 8.965], [3.328, 2.916, 12.165], [5.375, 6.476, 6.314], [7.911, 0.536, 12.877], [8.534, 5.994, 7.81], [3.444, 0.373, 11.641], [9.028, 3.075, 6.553], [0.076, 1.932, 9.954], [9.987, 4.641, 9.741], [8.937, 9.77, 6.065], [7.736, 8.516, 11.995], [9.098, 7.178, 5.439], [3.725, 9.862, 5.46], [1.899, 6.135, 6.958], [9.305, 10.212, 9.756], [8.52, 4.809, 8.921], [6.407, 8.894, 11.15], [2.922, 4.879, 6.719], [5.168, 9.394, 6.083], [10.449, 7.977, 7.43], [8.192, 9.458, 13.275], [0.84, 8.941, 5.196], [6.192, 7.7, 10.055], [3.199, 2.862, 14.687], [0.314, 0.299, 11.988], [3.654, 3.87, 13.51], [6.382, 10.398, 5.65], [2.355, 1.893, 7.912], [2.369, 8.787, 10.075], [4.09, 2.218, 9.804], [7.297, 1.839, 11.99], [8.192, 1.866, 5.856], [4.188, 1.803, 11.371], [2.261, 3.598, 5.928], [1.673, 7.433, 9.377], [8.988, 4.465, 5.701], [10.34, 7.881, 14.562], [0.298, 3.428, 10.516], [4.277, 2.892, 22.886], [9.724, 9.171, 13.749], [2.988, 4.645, 23.256], [5.726, 8.017, 17.861], [1.611, 4.644, 21.786], [0.489, 9.895, 21.49], [8.269, 6.388, 21.296], [8.263, 9.889, 21.295], [9.182, 0.847, 18.264], [4.274, 9.892, 22.887], [10.156, 6.068, 18.286], [5.742, 6.393, 21.489], [5.428, 8.142, 23.308], [7.49, 4.699, 19.557], [3.015, 9.893, 21.304], [6.12, 4.667, 17.814], [2.056, 6.454, 17.377], [0.857, 4.591, 17.458], [4.747, 3.544, 18.644], [8.233, 8.141, 23.248], [1.165, 8.213, 15.458], [7.325, 6.554, 17.53], [1.61, 8.145, 21.788], [9.395, 8.449, 18.702], [2.982, 1.143, 23.258], [2.684, 9.927, 19.164], [3.939, 8.495, 18.585], [4.279, 6.392, 22.884], [0.377, 4.761, 15.633], [6.862, 4.644, 21.781], [3.79, 0.869, 18.357], [10.674, 8.145, 23.312], [5.43, 4.643, 23.309], [2.985, 8.145, 23.26], [1.245, 9.829, 17.75], [10.124, 3.208, 18.334], [9.522, 9.892, 22.879], [3.019, 6.396, 21.303], [0.492, 2.895, 21.49], [5.738, 9.895, 21.491], [2.09, 4.671, 19.49], [9.524, 2.894, 22.88], [6.772, 3.644, 14.626], [0.546, 1.33, 17.613], [5.425, 1.144, 23.311], [3.138, 2.679, 19.119], [8.232, 1.145, 23.244], [10.672, 1.144, 23.308], [0.44, 7.909, 17.406], [7.106, 1.172, 19.734], [8.235, 4.646, 23.257], [7.004, 8.099, 19.685], [6.855, 1.144, 21.779], [8.266, 2.902, 21.296], [8.002, 9.934, 19.106], [0.494, 6.396, 21.495], [10.676, 4.642, 23.31], [1.621, 1.184, 19.7], [1.609, 1.144, 21.786], [9.524, 6.392, 22.882], [8.733, 3.164, 14.929], [2.022, 2.841, 17.448], [6.858, 8.144, 21.778], [4.924, 6.195, 18.642], [3.034, 6.512, 19.164], [5.414, 7.705, 15.991], [1.698, 8.035, 19.661], [3.017, 2.89, 21.304], [8.473, 6.607, 19.175], [5.739, 2.895, 21.491], [8.31, 2.724, 19.073], [9.382, 7.629, 15.92], [6.151, 1.88, 15.07], [7.346, 7.119, 15.416], [7.328, 9.003, 14.544], [2.849, 5.273, 13.361], [10.684, 1.136, 15.796], [6.651, 5.604, 11.896], [8.151, 0.862, 15.776], [1.407, 6.04, 11.644], [3.41, 9.609, 14.069], [6.808, 9.718, 17.573], [3.272, 7.076, 15.031], [1.174, 1.689, 13.63], [9.712, 4.572, 13.986], [7.323, 3.062, 17.476], [7.577, 3.272, 12.617], [4.188, 0.921, 15.766], [2.535, 8.469, 11.698]]}, "run_times": ["melt and quench of 2 cells with the learned potential PET-MAD, 64 runs (161 atoms): 1,983 to 5,101 s each on 4 vCPUs (AMD EPYC, Intel Xeon).", "r²SCAN relaxation, 127 runs (161 atoms): 94 to 748 s each on 16 vCPUs (AMD EPYC, Intel Xeon).", "HSE06 single point, 4 runs (161 atoms): 388 to 964 s each on 16 vCPUs (AMD EPYC, Intel Xeon)."]}